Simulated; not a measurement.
{"formula": "CaY5Al3", "space_group": "P6_3/mcm", "property": "electric field gradients and quadrupole couplings", "method": {"name": "r²SCAN", "program": "dft", "known_error": "In our tests on 74 crystals, none a known magnet or with a U, 83 quadrupole couplings lay typically 10% from the measured ones, but small ones can be far off, and in four salts with nearly degenerate d orbitals Fe's Mössbauer splittings were mostly 1.6 to 3 times too large."}, "notes": ["The gradients are for atoms at rest. Vzz is the tensor's principal value of largest size. A coupling is the size of eQVzz/h, for the isotope's tabulated quadrupole moment Q (Stone, IAEA, INDC(NDS)-0833, 2021). A site's number counts its element's sites in the structure's order."], "caution": "Some of these results are doubtful; see the notes after them.", "values": {"sites": {"Ca": {"Vzz_1e21_V_per_m2": -0.17, "asymmetry": 0.0, "isotope": "43Ca", "quadrupole_coupling_size_MHz": 0.169, "highest_NQR_line_MHz": 0.036}, "Y1": {"Vzz_1e21_V_per_m2": -0.74, "asymmetry": 0.0}, "Y2": {"Vzz_1e21_V_per_m2": -4.25, "asymmetry": 0.47}, "Al": {"Vzz_1e21_V_per_m2": 0.69, "asymmetry": 0.24, "Vzz_axis": "along c (towards a neighbouring Y)", "isotope": "27Al", "quadrupole_coupling_size_MHz": 2.44, "highest_NQR_line_MHz": 0.725}}}, "structure": {"cell": {"a": 9.134, "c": 6.696}, "sites": [["Ca", "2b", 0, 0, 0], ["Y", "4d", "1/3", "2/3", 0], ["Y", "6g", 0.328, 0, 0.25], ["Al", "6g", 0.6593, 0, 0.25]], "relaxed_in": "r²SCAN", "starting_structure": "a calculated one from the Alexandria database"}, "ground_state": {"method": "r²SCAN", "program": "dft", "energy_above_hull_meV_per_atom": 21, "magnetic_order": "antiferromagnetic", "kind_of_order_is_decided_in_this_method": false}, "notes_on_the_results": {"notes": ["By Löwdin's projections, Al's p orbital along the axis of Vzz holds 0.87 electrons, and the two across it 0.91 each on average. These counts move charge from anions to cations, so they compare only between sites with like neighbours, and to about 0.03 electron. In our tests an imbalance of under 0.2 electron followed the gradient poorly.", "At Ca, Y1 and Y2, a coarser mesh of k-points may change the gradient by up to a quarter, or by 0.04 × 10²¹ V/m² where it is small.", "The gradients are those of the magnetic state, whose order, uneven filling of the orbitals or slight distortion can give a site a gradient or an asymmetry that the structure's symmetry forbids. Where it makes a site's atoms differ, the largest is given. Vzz runs from +0.61 to +0.69 at Al and from −4.25 to +2.12 at Y2. An NQR line leaves out the hyperfine field of that order, which would split it.", "The remaining notes are on the crystal's structure and ground state.", "The magnetic order is undecided, since the lowest states are too close to rank with confidence. DFT often gives a metal weak moments that the real one lacks, so this one's may not be real.", "In its magnetic order, a distortion shifts atoms by up to 0.04 Å, which is averaged out in the structure that is given."]}, "run_times": {"this_property": ["r²SCAN single point with electric field gradients, 2 runs (36 atoms, spin-polarised): 83 s (75 k-points) and 1.9 min (144 k-points) on 16 vCPUs (AMD EPYC).", "r²SCAN single point (36 atoms, 144 k-points, spin-polarised): 3.1 min on 16 vCPUs (AMD EPYC).", "Together these used 1.7 vCPU-hours."]}}